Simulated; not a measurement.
{"formula": "ScPt2Au", "space_group": "I4/mmm", "property": "Bader charges", "method": {"name": "r²SCAN, with Bader's analysis of the density", "program": "our DFT code", "known_error": "In our tests on over 100 crystals, our DFT code's and VASP's mean charges of an element differed by 0.01 e in the median, and by about 0.3 e at most, in perchlorates, where our DFT code's match a calculation with all the electrons."}, "notes": ["A Bader charge is not an oxidation state: in a salt it's usually smaller, and in an alloy it also counts how the atoms share the space.", "Our own script averages the atoms' charges, and gives any maximum of the density on a bond between two like atoms of a non-metal or metalloid to those atoms.", "Electrons between the atoms, as in an electride, count as an atom's unless the density has a maximum there.", "The values leave out spin–orbit coupling."], "caution": "The crystal's structure or ground state is in some doubt; see the notes after the results.", "structure": {"cell": {"a": 4.06, "c": 8.014}, "sites": [["Sc", "2a", 0, 0, 0], ["Pt", "4d", 0, 0.5, 0.25], ["Au", "2b", 0, 0, 0.5]], "relaxed_in": "r²SCAN", "starting_structure": "a calculated one from the Alexandria database"}, "values": {"mean_charges_e": {"Sc": 1.72, "Pt": -0.65, "Au": -0.41}, "mean_basin_volumes_Å3": {"Sc": 9.5, "Pt": 19.1, "Au": 18.3}}, "ground_state": {"method": "r²SCAN", "program": "our DFT code", "energy_above_hull_meV_per_atom": 57, "magnetic_order": "none"}, "notes_on_the_results": {"notes": ["The remaining notes are on the crystal's structure and ground state.", "Another structure of this formula, one from Alexandria in space group P4/mmm, lies 52 meV per atom below the crystal."]}, "run_times": {"this_property": ["Our DFT code, r²SCAN single point with Bader charges (4 atoms, 3,456 k-points): 24 s on 4 vCPUs (Intel Xeon)."]}}